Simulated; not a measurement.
{"material": "amorphous Hf₅₄Mg₃₈Sr₈ oxynitride with 6% N", "nominal_atomic_percent": {"Hf": 21.64, "Mg": 15.23, "N": 3.6, "O": 56.33, "Sr": 3.21}, "how_its_cells_were_made": "The learned potential PET-MAD-S 1.6 cooled 6 melts of about 101 atoms (starting temperature 4300 to 4500 K) at 94 to 99 K/ps, with its pressure corrected to DFT's, to 45% of their starting temperature, and then to 300 K in a few ps. VASP, in r²SCAN+rVV10 without spin, then relaxed each glass's atoms and volume at 0 K. Springs kept the hot anions from pairing. So fast a quench leaves more disorder than a real glass has, and the composition may really crystallise or unmix.", "cell": "Number 6 of 6. One cell's values scatter about the glass's.", "atoms_in_the_cell": {"Hf": 22, "Mg": 15, "N": 4, "O": 56, "Sr": 3}, "structure": {"method": "A learned potential's quench, last relaxed in r²SCAN+rVV10 by our DFT code.", "cubic_cell_side_angstrom": 10.781, "positions_angstrom": {"Hf": [[7.49, 3.06, 3.0], [7.73, 3.15, 9.39], [4.43, 7.88, 1.12], [4.65, 1.94, 3.76], [1.75, 5.58, 1.56], [10.18, 5.72, 10.05], [1.19, 10.74, 5.28], [9.79, 5.49, 3.48], [7.48, 0.71, 0.83], [4.86, 1.69, 8.95], [4.27, 10.52, 6.33], [9.06, 9.22, 5.86], [9.94, 2.9, 1.01], [2.4, 2.72, 6.36], [1.22, 2.59, 3.47], [1.79, 2.98, 9.61], [9.68, 10.47, 3.0], [0.93, 8.89, 0.05], [8.41, 8.97, 8.95], [3.28, 7.42, 6.14], [6.15, 3.6, 6.45], [8.24, 8.17, 1.34]], "Mg": [[3.43, 4.68, 4.29], [2.38, 6.69, 9.34], [1.2, 7.91, 4.28], [5.03, 8.59, 8.71], [2.49, 0.88, 0.84], [0.67, 5.32, 6.62], [6.98, 6.42, 9.99], [3.61, 9.97, 3.15], [2.36, 10.45, 8.65], [9.48, 3.18, 5.74], [6.61, 9.74, 3.89], [0.38, 8.11, 7.74], [4.11, 4.71, 8.56], [7.35, 7.0, 6.78], [7.5, 1.01, 6.29]], "N": [[4.36, 3.27, 5.56], [1.01, 6.95, 0.21], [2.75, 9.38, 4.98], [5.87, 3.7, 8.63]], "O": [[8.95, 1.42, 2.18], [9.84, 5.11, 5.44], [10.54, 9.2, 4.39], [2.61, 3.9, 2.62], [5.25, 0.18, 4.63], [8.29, 5.05, 9.47], [1.96, 8.62, 8.94], [1.26, 7.2, 6.09], [10.42, 4.95, 1.33], [6.29, 1.43, 2.38], [3.91, 6.47, 4.65], [7.37, 8.3, 5.2], [3.3, 6.13, 7.65], [6.38, 1.6, 10.19], [0.29, 1.88, 5.59], [0.68, 0.57, 3.29], [8.93, 7.26, 2.9], [3.35, 2.91, 8.19], [1.03, 2.29, 1.32], [10.3, 9.38, 9.39], [7.48, 2.67, 5.06], [8.23, 10.34, 7.45], [4.32, 10.48, 8.66], [5.53, 3.74, 3.13], [7.91, 4.94, 3.24], [6.51, 5.45, 6.09], [8.86, 7.33, 10.38], [0.12, 9.93, 6.78], [2.66, 1.55, 4.62], [2.67, 4.72, 10.29], [7.45, 9.72, 10.57], [10.6, 3.64, 9.97], [3.61, 2.1, 10.52], [0.99, 3.38, 7.73], [6.78, 7.72, 8.55], [7.79, 3.39, 0.92], [0.94, 6.36, 3.19], [7.76, 9.88, 2.3], [9.15, 7.8, 7.31], [5.16, 8.82, 2.76], [8.98, 1.56, 10.36], [1.43, 0.9, 9.8], [5.67, 1.23, 7.04], [3.66, 6.26, 1.81], [6.46, 7.13, 1.03], [4.76, 8.67, 6.78], [2.48, 0.61, 6.93], [10.09, 3.36, 3.27], [10.18, 9.35, 1.39], [3.58, 1.02, 2.4], [8.36, 2.58, 7.52], [4.34, 7.32, 10.0], [8.41, 0.02, 4.72], [0.43, 6.16, 8.46], [2.75, 9.38, 1.08], [1.68, 4.12, 5.09]], "Sr": [[6.2, 6.48, 3.79], [4.69, 3.88, 0.93], [10.24, 1.03, 8.27]]}}, "density": {"method": "The volume that VASP's r²SCAN+rVV10 gave after the learned potential's quench.", "known_error": "It was 4% from the measured density (root mean square) in 45 oxide glasses and dense films.", "g_per_cm3": 7.3}, "thermal_conductivity": {"method": "Calculated by the harmonic theory of Allen and Feldman, in r²SCAN+rVV10 without spin, by our plane-wave PAW DFT code. That relaxed the cell's atoms again at its volume, to 0.003 eV/Å, and found its force constants by perturbation theory, at 500 eV and Γ. They were interpolated to 4×4×4 wavevectors, with the long-ranged forces of the Born charges. A mode's diffusivity sums its couplings to the others by the heat flux, and we gave that sum's delta function a Gaussian's standard deviation of 1.1 meV, which is four spacings of the lower half of the modes. The modes have Bose–Einstein statistics, and the structure is frozen at every temperature. Anharmonicity, the long free paths of sound waves, any electrons' heat and a film's interfaces are left out.", "known_error": "It usually reads low, and it failed its check on films. For about 55 bulk oxide glasses at room temperature, it gave a median 0.8 of the measured value, and 0.65 to 1.1 for eight in ten. About a quarter of those were measured as diffusivities, which we multiplied by our own heat capacities. For 19 oxide and nitride films the median was 0.8 too, but that range was 0.5 to 1.6, and it predicted the changes between one laboratory's films no better than assuming none. In–Zn and In–Ga–Zn oxides read 0.45 to 0.75, and no oxide of Hf or Zr could be checked. Other temperatures are nearly unchecked, and the cold values can be much lower still, as Si₃N₄'s was at 100 K.", "at_300_k_w_per_m_k": 0.817, "along_x_y_and_z_at_300_k_w_per_m_k": [0.817, 0.768, 0.865], "by_temperature_w_per_m_k": {"100 K": 0.392, "150 K": 0.551, "200 K": 0.671, "250 K": 0.756, "300 K": 0.817, "400 K": 0.891, "500 K": 0.932, "600 K": 0.956}}, "dielectric_response": {"method": "Perturbation theory in r²SCAN+rVV10 by our DFT code, on a shifted 2×2×2 mesh, with the ions' part from the harmonic modes at Γ. One soft mode can dominate that part in a cell.", "known_error": "These weren't themselves checked against measurements. In 356 oxide cells both constants were a median 2% above those of a method in VASP, whose static constant erred by about 25% against measured oxides. That one was 1.6 to 1.8 times too high for five of nine films with much La or Zr, and only 0.4 to 0.6 of the four highest measured constants, those of Nb₂O₅, SrTa₂O₆, LaLuO₃ and a bismuth borate.", "electronic_dielectric_constant": 3.96, "static_dielectric_constant": 17.0, "mean_born_charges_e": {"Hf": 4.59, "Mg": 2.12, "N": -2.79, "O": -2.31, "Sr": 2.6}}, "run_times": ["r²SCAN+rVV10 relaxation, perturbation theory with a field and Allen–Feldman sums in our DFT code (100 atoms): 862 s on 16 vCPUs (AMD EPYC)."]}